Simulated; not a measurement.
{"formula": "Ga2SbP", "space_group": "I-42d", "property": "electric field gradients and quadrupole couplings", "method": {"name": "r²SCAN", "program": "dft", "known_error": "In our tests on 74 crystals, 83 quadrupole couplings of various elements lay typically 10% from the measured ones, and within 25% four times in five, though small ones can be far off."}, "notes": ["The gradients are for atoms at rest. Vzz is the tensor's principal value of largest size. A coupling is the size of eQVzz/h, for the isotope's tabulated quadrupole moment Q (Stone, IAEA, INDC(NDS)-0833, 2021).", "Spin–orbit coupling is left out, which can move the gradients at and beside Sb. In our tests it moved some heavy elements' by next to nothing, and Bi's in Bi₂Se₃ by over half.", "The remaining notes are on the crystal's structure and ground state.", "The gap in r²SCAN is typically 20 to 30% too narrow, by our tests.", "With spin–orbit coupling a gap in r²SCAN is usually too narrow, so it needn't be nearer the real one than the gap without."], "structure": {"cell": {"a": 5.795, "c": 11.494}, "sites": [["Ga", "8d", 0.2872, 0.25, 0.125], ["Sb", "4a", 0, 0, 0], ["P", "4b", 0, 0, 0.5]], "relaxed_in": "r²SCAN", "starting_structure": "a calculated one from the Alexandria database"}, "values": {"sites": {"Ga": {"Vzz_1e21_V_per_m2": -1.53, "asymmetry": 0.5, "isotope": "69Ga", "quadrupole_coupling_size_MHz": 6.32, "highest_NQR_line_MHz": 3.29}, "Sb": {"Vzz_1e21_V_per_m2": -1.25, "asymmetry": 0.0, "Vzz_axis": "along c", "isotope": "121Sb", "quadrupole_coupling_size_MHz": 16.4, "highest_NQR_line_MHz": 4.91}, "P": {"Vzz_1e21_V_per_m2": 0.61, "asymmetry": 0.0}}}, "ground_state": {"method": "r²SCAN", "program": "dft", "energy_above_hull_meV_per_atom": 37, "magnetic_order": "none"}, "notes_on_the_results": {"notes": ["By Löwdin's projections, Sb's p orbital along the axis of Vzz holds 1.14 electrons, and the two across it 1.13 each on average. These counts move charge from anions to cations, so they compare only between sites with like neighbours, and to about 0.03 electron. In our tests an imbalance of under 0.2 electron followed the gradient poorly."]}, "run_times": {"this_property": ["r²SCAN single point with electric field gradients (8 atoms, 200 k-points): 10 s on 4 vCPUs (AMD EPYC).", "r²SCAN single point (8 atoms, 200 k-points): 14 s on 4 vCPUs (AMD EPYC).", "Together these used 96 vCPU-seconds."]}}